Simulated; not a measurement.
{"formula": "BaV2O6", "space_group": "C222", "property": "barrier to an ion's migration", "of": {"ion": "Ba", "charge": 2, "mechanism": "vacancy", "path": "the easiest"}, "method": {"name": "HSE06 in a supercell, on paths from nudged elastic bands in the learned potential PET-MAD", "program": "The DFT code, with UPET 0.3.1 and ASE 3.30 for the paths", "known_error": "In our tests on 21 barriers of charged defects in insulators, nearly all of them vacancies, HSE06 missed the measured one by 0.16 eV on average and was too low in 17, where r²SCAN missed by 0.13 eV."}, "notes": ["The barrier is the least energy, above the lowest form of one isolated vacancy, at which the hops that were found join into an endless path. The energy to make the vacancy, its binding to other defects, and zero-point motion are left out.", "The supercell has 108 atoms and repeats every 11.6 Å, with the crystal's lattice held. The vacancy is made by removing Ba²⁺, against a uniform background charge, so no polaron goes with it. The lattice is r²SCAN's, and HSE06's own could give another barrier. The potential has no notion of charge, so its own energies may be those of another charge.", "The potential's own figures and the size corrections come from structures that the learned potential PET-MAD relaxed and DFT didn't. The potential was trained on r²SCAN, and has no notion of charge.", "Each energy has its own size correction, for the strain between the defect and its periodic copies, which the potential finds in a cell of 324 atoms. By a sum over point charges, the charge's interaction with its copies makes the barrier too high by about 0.5 eV divided by the static permittivity, which wasn't calculated.", "HSE06 samples the supercell's whole zone with one special k-point.", "An element's sites are numbered in the order in which the structure lists them.", "The search follows a limited number of forms and hops, and can miss a lower path.", "Fixed settings of the search for hops, unless a run says otherwise: BFGS relaxes the defect's forms to 0.015 eV/Å or for 150 steps, whichever comes first. Each hop is first relaxed halfway along, in up to 5 of the roomiest ways past the atoms in between. Only hops that may bear on a barrier, and a few more, get a band, by one of those ways. Another way gets one only if its middle lies below that band's top, so a lower way can be missed. A band starts with 5 to 9 images between its ends, and has springs of 1 eV/Å² and the improved tangent. FIRE moves it to 0.3 eV/Å or for 25 steps, and then, with its top image climbing and looser limits for the others, to 0.04 eV/Å or for 80 steps. A band that passes a resting place is split there. A top image that hasn't settled is then moved on its own, by BFGS. A hop is given up if its ends relax to other places, if over 0.12 eV/Å is left on its top image, or if an atom jumps over 2.2 Å between images. In a larger cell BFGS relaxes each form and saddle to 0.01 eV/Å or for 110 steps, with a saddle kept from moving along its band. Any band still running 120 minutes into the search is stopped, and so is any relaxation at 180 minutes.", "Fixed settings of DFT's correction of a hop: it takes up to 10 quasi-Newton steps, which start from the potential's force constants and move no atom over 0.2 Å. They end once the next is predicted to change the energy by under 0.02 eV, or 0.06 after the last that is allowed, and that change is added. A saddle whose first forces reach 0.15 eV/Å (rms) is also tested by a step off it, if any step is left. HSE06 takes its own such steps after the semilocal functional's, from that one's geometry and force constants wherever it has settled the cell.", "The remaining notes are on the crystal's structure and ground state.", "In our tests on thirteen oxides of pentavalent V, the gap in r²SCAN was from 13% narrower than the measured one to 30% wider, and more often wider."], "caution": "The crystal's structure or ground state is in some doubt; see the notes after the results.", "values": {"barrier_eV": 1.67, "path_crosses_the_crystal": "along c", "hops_calculated_in_DFT": [{"between": "Ba1 and Ba2", "length_Å": 4.47, "direction": "in the bc plane", "saddle_above_the_lowest_form_eV": 1.67}], "neighbours_of_the_moving_ion": {"at_the_limiting_saddle": "5 O at 2.49 to 2.85 Å, 1 more O at 3.01 Å and 3 V at 3.29 to 3.59 Å", "nearest_other_atom_there": "O at 3.31 Å", "nearest_O_when_it_is_on_its_lattice_site": "10 at 2.74 to 2.98 Å"}, "size_correction_in_the_barrier_eV": -0.09, "by_the_learned_potential_alone": {"barrier_eV": 1.75, "energies_along_the_limiting_hop_without_size_correction_eV": [0.0, 0.2, 0.8, 1.62, 1.83, 1.8, 1.45, 1.14, 1.01], "limiting_hop_bows_by_Å": 0.7}}, "structure": {"cell": {"a": 8.479, "b": 12.667, "c": 7.929}, "sites": [["Ba", "2a", 0, 0, 0], ["Ba", "4h", 0, 0.1638, 0.5], ["V", "4k", 0.25, 0.25, 0.9346], ["V", "8l", 0.176, 0.4265, 0.2599], ["O", "4j", 0, 0.5, 0.2464], ["O", "8l", 0.094, 0.2257, 0.8178], ["O", "8l", 0.1671, 0.001, 0.7005], ["O", "8l", 0.1686, 0.3402, 0.4124], ["O", "8l", 0.2244, 0.3668, 0.0615]], "relaxed_in": "r²SCAN", "starting_structure": "a calculated one from the Materials Project"}, "ground_state": {"method": "r²SCAN", "program": "dft", "energy_above_hull_meV_per_atom": 0, "magnetic_order": "none"}, "notes_on_the_results": {"notes": ["As the potential relaxes it, without DFT, the vacancy is lowest at Ba1. It is 0.99 eV higher at Ba2.", "For comparison, r²SCAN by the DFT code puts the limiting saddle 1.74 eV above the same form of the vacancy, with the same correction for the cell's size, where HSE06 has 1.67.", "On the vacancy as r²SCAN had relaxed it, HSE06 found forces of 0.60 eV/Å (rms), and took 1 step, which moved atoms by up to 0.08 Å. On the saddle as r²SCAN had relaxed it, HSE06 found forces of 0.61 eV/Å (rms), and took 2 steps, which moved atoms by up to 0.22 Å.", "Of 3 candidate hops, the potential has a finished band for 1. Those with no finished band include one from Ba2 to Ba2, of 4.77 Å in the ab plane, whose roughly relaxed middle lies at 2.47 eV.", "HSE06's barrier was sought only for the easiest path. In the semilocal functional, the easiest path takes 1.74 eV, and joining hops into one network in all three directions takes 2.01 eV, by a calculation that rests partly on structures which only the potential PET-OMat relaxed.", "In the supercell the potential has 1.83 eV for the saddle that limits its own easiest path, and on the same structures, with no atom moved, a second potential, PET-OMat, has 1.92 eV.", "The remaining notes are on the crystal's structure and ground state.", "Only estimates put some other structures of this formula higher, so one may still be lower. They rest partly on a stored DFT result in the DFT code's r²SCAN+rVV10, shifted by a fit to the scale of the DFT code's r²SCAN, and partly on a structure that a learned potential relaxed, and DFT didn't."]}, "run_times": {"this_property": ["HSE06 single point, 7 runs: from 19 s (27 atoms, 8 k-points) to 2.5 min (107 atoms, 1 k-point, charged cell) on 16 vCPUs (AMD EPYC), summing to 13 min.", "r²SCAN single point (27 atoms, 8 k-points): 13 s on 4 vCPUs (AMD EPYC).", "r²SCAN single point, 4 runs (107 atoms, 1 k-point, charged cell): 16 to 18 s each on 16 vCPUs (AMD EPYC), summing to 68 s.", "The learned potential PET-MAD, relaxations and nudged elastic bands for a vacancy's hops, then single points of the smaller cell in PET-OMat (107 atoms, at least 1 path, minima and saddles relaxed again with 323 atoms): 4.6 min on 16 vCPUs (Intel Xeon).", "The learned potential PET-MAD, finite-difference Hessian to precondition DFT's steps, 2 runs (107 atoms): 2.2 to 2.3 min each on 4 vCPUs (AMD EPYC).", "Together these used 5.3 vCPU-hours."]}}